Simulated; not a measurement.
{"formula": "C11H9ClN2O2", "space_group": "P-1", "property": "electric field gradients and quadrupole couplings", "method": {"name": "r²SCAN+rVV10", "program": "dft", "known_error": "In our tests on 74 crystals, 83 quadrupole couplings of various elements lay typically 10% from the measured ones, and within 25% four times in five, though small ones can be far off."}, "notes": ["The gradients are for atoms at rest. Vzz is the tensor's principal value of largest size. A coupling is the size of eQVzz/h, for the isotope's tabulated quadrupole moment Q (Stone, IAEA, INDC(NDS)-0833, 2021). A site's number counts its element's sites in the structure's order.", "Our tests had no ²H, and no ¹⁴N in a molecule. Where water or a CH₃, NH₃ or NH₄ group turns, a measured coupling is an average, and can be far smaller.", "The remaining notes are on the crystal's structure and ground state.", "In a crystal of molecules, the gap in r²SCAN+rVV10 was typically 35 to 45% narrower than by G₀W₀ in our tests."], "caution": "Some of these results are doubtful; see the notes after them.", "values": {"sites": {"C1": {"Vzz_1e21_V_per_m2": -3.05, "asymmetry": 0.05}, "C2": {"Vzz_1e21_V_per_m2": -3.94, "asymmetry": 0.98}, "C3": {"Vzz_1e21_V_per_m2": 1.7, "asymmetry": 0.78}, "C4": {"Vzz_1e21_V_per_m2": 1.07, "asymmetry": 0.13}, "C5": {"Vzz_1e21_V_per_m2": 2.77, "asymmetry": 0.49}, "C6": {"Vzz_1e21_V_per_m2": -3.64, "asymmetry": 0.74}, "C7": {"Vzz_1e21_V_per_m2": 2.03, "asymmetry": 0.31}, "C8": {"Vzz_1e21_V_per_m2": 2.06, "asymmetry": 0.32}, "C9": {"Vzz_1e21_V_per_m2": 2.53, "asymmetry": 0.47}, "C10": {"Vzz_1e21_V_per_m2": -3.54, "asymmetry": 0.03}, "C11": {"Vzz_1e21_V_per_m2": 2.96, "asymmetry": 0.13}, "H1": {"Vzz_1e21_V_per_m2": 2.79, "asymmetry": 0.04, "isotope": "2H", "quadrupole_coupling_size_MHz": 0.193, "highest_NQR_line_MHz": 0.146}, "H2": {"Vzz_1e21_V_per_m2": 2.72, "asymmetry": 0.02, "isotope": "2H", "quadrupole_coupling_size_MHz": 0.188, "highest_NQR_line_MHz": 0.142}, "H3": {"Vzz_1e21_V_per_m2": 3.05, "asymmetry": 0.23, "isotope": "2H", "quadrupole_coupling_size_MHz": 0.211, "highest_NQR_line_MHz": 0.17}, "H4": {"Vzz_1e21_V_per_m2": 2.82, "asymmetry": 0.05, "isotope": "2H", "quadrupole_coupling_size_MHz": 0.195, "highest_NQR_line_MHz": 0.148}, "H5": {"Vzz_1e21_V_per_m2": 2.94, "asymmetry": 0.08, "isotope": "2H", "quadrupole_coupling_size_MHz": 0.203, "highest_NQR_line_MHz": 0.156}, "H6": {"Vzz_1e21_V_per_m2": 2.82, "asymmetry": 0.09, "isotope": "2H", "quadrupole_coupling_size_MHz": 0.195, "highest_NQR_line_MHz": 0.15}, "H7": {"Vzz_1e21_V_per_m2": 1.92, "asymmetry": 0.2, "isotope": "2H", "quadrupole_coupling_size_MHz": 0.133, "highest_NQR_line_MHz": 0.106}, "H8": {"Vzz_1e21_V_per_m2": 2.91, "asymmetry": 0.05, "isotope": "2H", "quadrupole_coupling_size_MHz": 0.201, "highest_NQR_line_MHz": 0.153}, "H9": {"Vzz_1e21_V_per_m2": 2.92, "asymmetry": 0.06, "isotope": "2H", "quadrupole_coupling_size_MHz": 0.202, "highest_NQR_line_MHz": 0.154}, "O1": {"Vzz_1e21_V_per_m2": -12.2, "asymmetry": 0.73, "isotope": "17O", "quadrupole_coupling_size_MHz": 7.57, "highest_NQR_line_MHz": 2.09}, "O2": {"Vzz_1e21_V_per_m2": 11.7, "asymmetry": 0.09, "isotope": "17O", "quadrupole_coupling_size_MHz": 7.27, "highest_NQR_line_MHz": 2.18}, "N1": {"Vzz_1e21_V_per_m2": -6.89, "asymmetry": 0.39, "isotope": "14N", "quadrupole_coupling_size_MHz": 3.41, "highest_NQR_line_MHz": 2.89}, "N2": {"Vzz_1e21_V_per_m2": -7.01, "asymmetry": 0.57, "isotope": "14N", "quadrupole_coupling_size_MHz": 3.46, "highest_NQR_line_MHz": 3.09}, "Cl": {"Vzz_1e21_V_per_m2": 34.4, "asymmetry": 0.11, "Vzz_axis": "towards a neighbouring C", "isotope": "35Cl", "quadrupole_coupling_size_MHz": 67.9, "highest_NQR_line_MHz": 34.0}}}, "structure": {"cell": {"a": 5.237, "b": 9.996, "c": 10.848, "alpha": 102.78, "beta": 104.35, "gamma": 105.02}, "sites": [["C", "2i", 0.0335, 0.0594, 0.2914], ["C", "2i", 0.0537, 0.4497, 0.6671], ["C", "2i", 0.0557, 0.692, 0.4183], ["C", "2i", 0.0586, 0.4932, 0.2278], ["C", "2i", 0.0674, 0.2645, 0.4783], ["C", "2i", 0.07, 0.1573, 0.8876], ["C", "2i", 0.1384, 0.0828, 0.7843], ["C", "2i", 0.1653, 0.9035, 0.0806], ["C", "2i", 0.2697, 0.1243, 0.2601], ["C", "2i", 0.2894, 0.7896, 0.4073], ["C", "2i", 0.3312, 0.0453, 0.1556], ["H", "2i", 0.1127, 0.5633, 0.8661], ["H", "2i", 0.1517, 0.4137, 0.2559], ["H", "2i", 0.2149, 0.9409, 0.5897], ["H", "2i", 0.2155, 0.5784, 0.2134], ["H", "2i", 0.2136, 0.8425, -0.001], ["H", "2i", 0.3222, 0.1336, 0.7614], ["H", "2i", 0.3168, 0.4896, 0.5794], ["H", "2i", 0.4044, 0.2337, 0.3164], ["H", "2i", 0.5155, 0.0966, 0.1327], ["O", "2i", 0.2708, 0.3556, 0.4686], ["O", "2i", 0.2674, 0.5442, 0.6573], ["N", "2i", 0.0485, 0.8738, 0.6041], ["N", "2i", 0.4834, 0.8723, 0.4011], ["Cl", "2i", 0.2932, 0.3328, 0.981]], "relaxed_in": "r²SCAN+rVV10", "starting_structure": "a measured one from the Crystallography Open Database"}, "ground_state": {"method": "r²SCAN+rVV10", "program": "dft", "energy_above_hull_meV_per_atom": 276, "magnetic_order": "none"}, "notes_on_the_results": {"notes": ["By Löwdin's projections, Cl's p orbital along the axis of Vzz holds 1.28 electrons, and the two across it 1.94 each on average. These counts move charge from anions to cations, so they compare only between sites with like neighbours, and to about 0.03 electron. In our tests such counts followed large changes of a gradient, but not always those of about 10%.", "Where the asymmetry is near 1, Vzz's sign and axis say little.", "The remaining notes are on the crystal's structure and ground state.", "Its volume ends 6% smaller than in the measured structure from which it began. The calculation leaves out thermal and zero-point expansion."]}, "run_times": {"this_property": ["r²SCAN+rVV10 single point with electric field gradients (50 atoms, 96 k-points): 23 s on 16 vCPUs (AMD EPYC).", "r²SCAN+rVV10 single point (50 atoms, 96 k-points): 24 s on 16 vCPUs (AMD EPYC).", "Together these used 13 vCPU-minutes."]}}